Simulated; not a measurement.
{"formula": "YOs2", "space_group": "P6_3/mmc", "property": "relaxed structure and ground state", "method": {"name": "vdW-DF2", "program": "VASP 6.6.1", "in_general": "The crystal is relaxed with density functional theory in VASP, a plane-wave PAW code, using vdW-DF2, a nonlocal van der Waals functional, with spin. DFT starts from a learned potential's guess (PET-MAD or PET-OMat) where that lies near the starting structure, and from the starting structure too where the guess goes far. A few collinear magnetic orders are tried wherever a moment survives, and the relaxation keeps the starting symmetry unless such an order lowers it. All this is at 0 K, for perfectly ordered crystals, without zero-point energy, spin–orbit coupling or a Hubbard U. VASP gives the energies, forces and stresses, and our own optimiser moves the atoms and the cell, with the stress corrected for the finite cutoff."}, "values": {"volume_Å3_per_atom": 19.38, "density_g_per_cm3": 13.4, "formation_energy_eV_per_atom": -0.435, "band_gap_eV": 0.0, "magnetic_order": "none"}, "structure": {"cell": {"a": 5.431, "c": 9.107}, "sites": [["Y", "4f", "1/3", "2/3", 0.0662], ["Os", "2a", 0, 0, 0], ["Os", "6h", 0.828, 0.656, 0.25]], "relaxed_in": "vdW-DF2", "starting_structure": "a calculated one from the Materials Project", "before_relaxation": {"space_group": "P6_3/mmc", "cell": {"a": 5.278, "c": 8.931}, "sites": [["Y", "4f", "1/3", "2/3", 0.0657], ["Os", "2a", 0, 0, 0], ["Os", "6h", 0.8288, 0.6576, 0.25]]}}, "notes_on_the_results": {"notes": ["Relaxed YOs₂: space group P6_3/mmc, 12 atoms in the primitive cell, 19.38 Å³ per atom, 13.40 g/cm³", "Neighbours: Y has 12 Os (9 at 3.19 and 3 at 3.25 Å) and 4 Y (1 at 3.35 and 3 at 3.36 Å). Os1 has 6 Os at 2.79 Å and 6 Y at 3.19 Å [icosahedron]. Os2 has 6 Os (2 at 2.63, 2 at 2.79 and 2 at 2.80 Å) and 6 Y (4 at 3.19 and 2 at 3.25 Å) [icosahedron].", "Formation energy: −0.435 eV per atom, from hcp Y (space group P6_3/mmc) and hcp Os (space group P6_3/mmc).", "Magnetism: no moments. No lower state came from starting with parallel or opposed spins.", "Band gap (vdW-DF2): none, so it is a metal. The density of states at the Fermi level, averaged over about 0.1 eV, is 1.26 per eV per atom."]}, "run_times": {"this_calculation": ["VASP, vdW-DF2 single point, 10 runs (12 atoms): from 80 s (32 k-points, spin-polarised, light settings) to 8.1 min (144 k-points, light settings) on 16 vCPUs, summing to 40 min.", "The learned potential PET-OMat, finite-difference Hessian to precondition DFT's relaxation, 2 runs (12 atoms): 9 to 10 s each on 4 vCPUs (AMD EPYC).", "VASP, vdW-DF2 relaxation, 2 runs (12 atoms): 6.4 min (144 k-points, 5 steps) and 8.7 min (320 k-points, 4 steps) on 16 vCPUs (AMD EPYC).", "VASP, vdW-DF2 single point with band energies (12 atoms, 245 k-points, bands at 64 k-points): 3.5 min on 16 vCPUs (AMD EPYC).", "Together these used 16 vCPU-hours."]}}